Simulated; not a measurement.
{"formula": "CrSbO4", "space_group": "Cmmm", "property": "Mössbauer parameters", "of": {"nucleus": "121Sb"}, "method": {"name": "r²SCAN", "program": "our DFT code", "known_error": "In our tests its isomer shifts missed 16 measured ones by 0.5 mm/s on average, and its quadrupole couplings missed 83 measured ones of various elements, three of them Sb's, by 10% in the median."}, "notes": ["Those differ slightly, which adds to the error of any difference between the runs, and can by itself fail a check.", "The parameters are for atoms at rest. Velocities are for the γ ray of 37.13 keV. They are calculated without the U, on the structure and in the magnetic order that r²SCAN+U gave. The coupling is eQVzz, for the ground level's tabulated quadrupole moment Q of −543 mb (Stone, IAEA, INDC(NDS)-0833, 2021).", "The hyperfine field rests on the calculated magnetic order, leaves out its orbital and dipolar parts, and isn't given as a value. At Sb in Pd₂MnSb it was 15% too large (Phys. Rev. C 13, OSTI 7362589).", "The isomer shift is against InSb, from the density at the nucleus by a straight line that is fitted to the measured shifts of 16 sites. In our tests that line put InSb itself at +0.47 mm/s, and not at zero. How well it ranks similar crystals hasn't been tested.", "Spin–orbit coupling is left out, which can move the gradients at and beside Sb. In our tests it moved some heavy elements' by next to nothing, and Bi's in Bi₂Se₃ by over half.", "The gradients are those of the magnetic state, whose order, uneven filling of the orbitals or slight distortion can give a site a gradient or an asymmetry that the structure's symmetry forbids.", "Where the asymmetry is near 1, the signs and Vzz's axis say little.", "The remaining notes are on the crystal's structure and ground state.", "In our tests on oxides, the gap in r²SCAN with a U missed measured ones by 0.5 eV on average, and was about as often too wide as too narrow.", "r²SCAN+U can choose the wrong magnetic order, or give one to a crystal that really has none."], "structure": {"cell": {"a": 6.391, "b": 6.563, "c": 3.09}, "sites": [["Cr", "2a", 0, 0, 0], ["Sb", "2c", 0.5, 0, 0.5], ["O", "4h", 0.1948, 0, 0.5], ["O", "4i", 0, 0.3049, 0]], "relaxed_in": "r²SCAN+U (U = 1 eV on Cr)", "starting_structure": "a calculated one from the Materials Project"}, "values": {"sites": {"Sb": {"isomer_shift_mm_per_s": 7.96, "quadrupole_coupling_mm_per_s": 4.76, "Vzz_1e21_V_per_m2": -10.8, "asymmetry": 0.92, "Vzz_axis": "along a (towards a neighbouring O)", "contact_hyperfine_field_T": null}}}, "ground_state": {"method": "r²SCAN+U", "program": "our DFT code", "energy_above_hull_meV_per_atom": 10, "magnetic_order": "antiferromagnetic"}, "repeats": [{"of": "a Mössbauer calculation", "report": ["Where the record gives no value, any figure that this repeat has for it isn't a value either.", "Mössbauer parameters of ¹²¹Sb, by VASP in r²SCAN, for the crystal at rest. Every atom is held where it was in our DFT code's calculation of the quadrupole splitting.", "Sb: quadrupole coupling eQVzz ±4.25 mm/s, from Vzz = ±9.70 and η = 0.99.", "Vzz is in 10²¹ V/m², and the coupling is for Q = −543 mb.", "Spin–orbit coupling is left out, which can move the gradients at and beside Sb.", "By ABINIT in r²SCAN, with every atom held where it was in our DFT code's calculation, the isomer shift of ¹²¹Sb is +7.64 mm/s at Sb. ABINIT freezes the core electrons, so it has a straight-line calibration of its own, which misses 16 measured sites by 0.62 mm/s on average.", "ABINIT's shift is for our DFT code's structure, and comes from a line of its own, fitted to nearly the same measured crystals. The number of sites follows from the structure, which the repeat holds, so it isn't checked."]}], "notes_on_the_results": {"notes": ["At Sb the calculation gives a contact hyperfine field of zero.", "By Löwdin's projections, Sb's valence shell holds 1.00 s and 1.75 p electrons, of which the p orbital along the axis of Vzz holds 0.60 electrons, and the two across it 0.58 each on average. These counts move charge from anions to cations, so they compare only between sites with like neighbours, and to about 0.03 electron. In our tests an imbalance of under 0.2 electron followed the gradient poorly. In a few test crystals an s electron was worth about −19 mm/s of shift, and a p electron +1.", "The remaining notes are on the crystal's structure and ground state.", "The crystal lies 10 meV per atom above another structure of this formula, one built by analogy with a form of VSbO₄, in space group I4_1md."]}, "run_times": {"this_property": ["Our DFT code, r²SCAN single point (12 atoms, 72 k-points, spin-polarised): 10 s on 4 vCPUs (AMD EPYC).", "Our DFT code, r²SCAN single point (12 atoms, 288 k-points, spin-polarised): 10 s on 16 vCPUs (AMD EPYC).", "Our DFT code, r²SCAN single point with electric field gradients (12 atoms, 288 k-points, spin-polarised): 12 s on 16 vCPUs (AMD EPYC).", "Our DFT code, r²SCAN single point (12 atoms, 288 k-points, spin-polarised): 15 s on 16 vCPUs (AMD EPYC).", "Together these used 11 vCPU-minutes."]}}